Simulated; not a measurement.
{"fragment": "H", "formula": "H", "covered_by": "acac*, 4 in the cell, or 2.5 a nm²", "abbreviations": {"acac": "acetylacetonate, C5H7O2"}, "face": "Rh(111)", "about": "Part of a network of reactions for the thermal atomic layer deposition of Rh on itself. The slab was cut from the crystal at rev-vdW-DF2's lattice (a = 3.811 Å), and is 6.6 Å thick, with its lowest 50% of atoms held. In rev-vdW-DF2's tests of this slab with Cl, CO and an adatom, a finer k-mesh than the energies' moved an energy of adsorption by up to 0.01 eV (0.6%), a wider cell (where the site was the same) by 0.04 eV (2.1%), and more held layers by 0.06 eV (3.0%), where the percentages are of those energies' mean size. The clean slab has no moment in rev-vdW-DF2, but r²SCAN+rVV10 has a magnetic state that is 3 meV an atom lower, which isn't used.", "method": "Plane-wave PAW DFT in our DFT code. rev-vdW-DF2 made the structures and vibrations, from starts that learned potentials proposed, and r²SCAN+rVV10, optB88-vdW and RPBE are single points on those structures. optB88-vdW is close kin to rev-vdW-DF2, so their agreement shows little. RPBE has no dispersion, so it binds large fragments too weakly, to the slab and to each other. A star marks what is adsorbed. Energies are electronic, with no zero-point energy unless they say so. PET-MAD ran with D3 dispersion. The slab is Rh100, with its lowest 50 atoms held, in a cell of 1.57 nm² by 25 Å, with a dipole correction. Its k-mesh is 2×2 shifted for structures and 3×3 for energies, which are extrapolated from a Gaussian smearing of 0.2 eV. Each energy had a search for lower electronic states. rev-vdW-DF2's also tested for a magnet, and the other methods have spin only where it found one. In a bond or a structure the slab's atoms are marked (s) and the layer's (l), and z is from the slab's highest atom under the layer alone. Atoms count as bonded within 1.22 times the sum of their covalent radii plus 0.1 Å, and hollows of different stacking aren't told apart. Wavenumbers are with the slab held still, so by the reduced mass the stretch of a bond to one of its atoms is too low, by up to about half where that atom is much the lighter. The layer is held still too, so the stretch of a heavy atom's bond to one of its light atoms can be several times too low. The layer's copies are spectators, and whatever the equation names is added to them. Every structure has that same count, which stay whole on the slab but are arranged anew, and its energy is taken against the layer alone, as its own search arranged it, which needn't be the lowest way. What is added can squeeze the spectators into the rest of a small cell, which can cost more than on a wide face at this coverage. Only a metal atom that is added, bare or in a complex, may bond to spectators, and not if one of its ligands is their like. Any other bond to one counts as another species, and so as another step. Whether such a layer would form, or last at a process's temperature, isn't tested here.", "the_layer_alone_in_rev-vdW-DF2": {"copies_by_their_bonds": {"C to 1 Rh (×3); O to 1 Rh; O to 2 Rh": 3, "C to 1 Rh (×2); O to 1 Rh; O to 2 Rh": 1}}, "known_errors": ["Against 9 binding energies of H, O and small molecules on Ru, Rh and Ir, derived from measurements, the mean absolute error was 0.33 eV (29% of the mean size) in rev-vdW-DF2, 0.49 (43%) in r²SCAN+rVV10, 0.33 (29%) in optB88-vdW and 0.29 (25%) in RPBE. In rev-vdW-DF2, all of them were too strong. RPBE's error is mostly that of NH₃ and two alkanes, which it binds too weakly or not at all. In rev-vdW-DF2, 7 differences between them of over 0.2 eV (0.61 on average) were 25% off, and 100% had the right sign. So rev-vdW-DF2 missed our pass mark (0.2 eV and 25%, with differences under 50% off and 85% right in sign). Trends between faces are barely tested. No measured case had a halogen, a precursor or a large ligand, or was on Mo or a compound.", "That check is of clean faces. Among spectators only two values were checked, water's binding among O on Ru and CO's barrier to burning among O on Rh (with 0.44 of a layer, against the measured 0.5), and the mean absolute error was 0.18 eV (20% of the mean size) in rev-vdW-DF2, 0.33 (37%) in r²SCAN+rVV10, 0.18 (21%) in optB88-vdW and 0.27 (30%) in RPBE. These are too few for a pass.", "A lower arrangement may exist. A fragment that is no step's reactant has seldom had such a start.", "Of 161 random states and tops on covered faces, a search twice as long from another seed found one lower by over 0.1 eV for 29 (18%), by 1.12 eV at most, and only a higher one for 25. It found one for 1 of the 2 that had none.", "In 14 random cases with no spin in the narrower cells, VASP's r²SCAN+rVV10 gave the saddles' heights over their two ends within 0.008 eV of this program's on average (1.0% of their mean size), and 0.04 eV at worst."], "search": "The learned potential PET-MAD relaxed 56 starts, and then 32 changes to the lowest. Another learned potential relaxed the lowest again. DFT relaxed 4 of the proposed structures.", "reaction": "0.5 H2(g) → H*", "its_energy_eV": {"covered": {"rev-vdW-DF2": -0.32, "r²SCAN+rVV10": -0.37, "optB88-vdW": -0.2, "RPBE": -0.32, "range": "0.17 eV, 56% of their mean size (0.17 eV without RPBE)", "signs": "agree"}, "clean": {"rev-vdW-DF2": -0.52, "r²SCAN+rVV10": -0.64, "optB88-vdW": -0.46, "RPBE": -0.37}}, "rise_from_the_clean_face_eV": {"rev-vdW-DF2": 0.2, "r²SCAN+rVV10": 0.27, "optB88-vdW": 0.26, "RPBE": 0.05, "range": "0.22 eV, 113% of their mean size (0.07 eV without RPBE)", "signs": "agree"}, "in_rev-vdW-DF2": {"bonded": "H to 3 Rh", "bonded_on_the_clean_face": "H to 3 Rh", "bonds_to_the_slab_Å": {"H1–Rh(s)": [1.82, 1.83, 1.84]}, "bader_charge_e": -0.16, "work_function_eV": {"the_layer_alone": 4.24, "with_it": 4.23}, "wavenumbers_cm-1": "770 842 1186", "to_the_nearest_spectators_Å": ["H1–C(l) 2.68", "H1–H(l) 3.12", "H1–H(l) 3.33"], "structure_Å": "H1 0.00 0.00 0.77; Rh(s) -0.07 -1.55 -0.21; Rh(s) -1.43 0.79 -0.08; Rh(s) 1.30 0.81 -0.21; C(l) -1.42 0.36 3.02; H(l) 2.32 1.14 2.52; H(l) 0.79 -2.50 2.83"}, "notes": ["Some of the clean face's values are from a cell of another width."], "run_times": ["a search for a fragment's layers with the learned potential PET-MAD (226 atoms): 5,466 s on 16 vCPUs (AMD EPYC).", "anneals by molecular dynamics, and relaxations with a learned potential, and not DFT (156 atoms): 115 s on one shared H100.", "relaxations with a learned potential, and not DFT, 2 runs (156 to 157 atoms): 2 to 3 s each on one shared H100.", "rev-vdW-DF2 relaxation of a slab in our DFT code, 8 runs (156 to 157 atoms): 207 to 546 s each on 16 vCPUs (AMD EPYC, Intel Xeon).", "a run of our DFT code that needed more memory (156 atoms): 951 s on 16 vCPUs (AMD EPYC).", "rev-vdW-DF2 single point on a slab in our DFT code, with a search for lower electronic states (156 atoms): 466 s on 32 vCPUs (AMD EPYC).", "a search for a fragment's poses with the learned potential PET-MAD (101 atoms): 57 s on 16 vCPUs (AMD EPYC).", "a search for a fragment's poses among spectators with the learned potential PET-MAD (157 atoms): 510 s on 16 vCPUs (AMD EPYC).", "rev-vdW-DF2 single point on a slab in our DFT code, with a search for lower electronic states, 3 runs (156 to 157 atoms): 61 to 1,012 s each on 16 vCPUs (AMD EPYC).", "r²SCAN+rVV10 single point on a slab in our DFT code, with a search for lower electronic states, 2 runs (156 to 157 atoms): 359 to 485 s each on 16 vCPUs (AMD EPYC).", "optB88-vdW single point on a slab in our DFT code, with a search for lower electronic states, 2 runs (156 to 157 atoms): 134 to 144 s each on 16 vCPUs (AMD EPYC).", "RPBE single point on a slab in our DFT code, with a search for lower electronic states, 2 runs (156 to 157 atoms): 128 to 135 s each on 16 vCPUs (AMD EPYC).", "rev-vdW-DF2 force constants of an adsorbate by finite differences in our DFT code (157 atoms): 676 s on 16 vCPUs (Intel Xeon)."]}